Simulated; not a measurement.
{"formula": "AlF3", "space_group": "P4/mbm", "property": "band gap under pressure", "method": {"name": "r²SCAN, from cells of slightly less and more volume with the shape and atoms relaxed, at 0 K", "program": "dft", "known_error": "In our tests of r²SCAN on nine mostly stiff crystals without moments, the gap's dE/d ln V was on average 1.0 eV from the measured one and its dE/dP 7 meV per GPa, though a soft crystal's error per GPa can be many times that."}, "notes": ["The remaining notes are on the crystal's structure and ground state.", "The gap of a halide in r²SCAN is typically 25 to 35% too narrow, by our tests."], "values": {"gap_slope_with_pressure_meV_per_GPa": 56.5, "gap_slope_with_log_volume_eV": -6.75, "least_direct_gap_slope_with_log_volume_eV": -6.25, "hydrostatic_bulk_modulus_GPa": 119}, "measured": ["Measured on AlF3 (R-3c): bulk modulus 53.06 GPa (powder, 295 K, diamond-anvil X-ray diffraction)."], "structure": {"cell": {"a": 11.488, "c": 3.597}, "sites": [["Al", "2c", 0, 0.5, 0.5], ["Al", "8j", 0.0759, 0.208, 0.5], ["F", "2d", 0, 0.5, 0], ["F", "4h", 0.2845, 0.7845, 0.5], ["F", "8i", 0.0773, 0.2085, 0], ["F", "8j", 0.0002, 0.3446, 0.5], ["F", "8j", 0.0671, 0.8588, 0.5]], "relaxed_in": "r²SCAN", "starting_structure": "a calculated one from the Materials Project"}, "ground_state": {"method": "r²SCAN", "program": "dft", "energy_above_hull_meV_per_atom": 15, "band_gap_eV": 8.68, "magnetic_order": "none"}, "notes_on_the_results": {"notes": ["With 2% less and more volume (steps of 0.02 in ln V), and the shape and atoms relaxed, the pressure changes by +2.47 and −2.31 GPa, which is a bulk modulus of 119 GPa. Each 1% of volume changes a by 0.35% and c by 0.30%.", "The r²SCAN gap changes by +132 meV when squeezed and by −138 meV when stretched, so dE/d ln V is −6.75 eV and dE/dP is 56.5 meV per GPa.", "The least direct gap changes by +119 meV when squeezed and by −131 meV when stretched, so its dE/d ln V is −6.25 eV and its dE/dP is 52.3 meV per GPa.", "The remaining notes are on the crystal's structure and ground state.", "The crystal lies 15 meV per atom above another structure of this formula, a measured one (COD 1000467) in space group R-3c."]}, "run_times": {"this_property": ["r²SCAN relaxation in a fixed cell, 5 runs (40 atoms, 108 k-points): from 10 s (1 step) to 30 s (3 steps) on 16 vCPUs (AMD EPYC), summing to 97 s.", "r²SCAN single point with band energies, 3 runs (40 atoms, 20 k-points, bands at 19 k-points): 9 to 14 s each on 16 vCPUs (AMD EPYC), summing to 34 s.", "Together these used 35 vCPU-minutes."]}}